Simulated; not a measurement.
{"formula": "RaCuTe2O7", "space_group": "Ama2", "property": "relaxed structure and formation energy", "method": {"name": "r²SCAN+U (U = 3 eV on Cu)", "program": "our DFT code", "known_error": "On oxides, oxysalts and halides of mono- and divalent Cu in our tests, each left out of the fit of its elements' energies, it missed measured formation enthalpies by 0.02 eV per atom on average."}, "notes": ["A learned potential took the relaxation's first steps, and DFT finished it. No distortion of lower symmetry was looked for, except any that an order of spins or orbitals brings, so the crystal may be unstable against one.", "The values with spin–orbit coupling rest on a further run, with no atom moved and the spins started along c. All the others leave it out. In our tests on six compounds, our DFT code and VASP differed by 0.01 eV per atom on average in the coupling's effect on the formation energy.", "The hull is built from a list of measured and predicted phases of these elements, in the same method. Most of those were relaxed by a learned potential and then loosely by DFT, which in a few left the potential's cell as it was.", "The energies of the metals with a U, and of O₂, F₂ and Cl₂, each have a shift that is fitted to measured formation enthalpies.", "A label such as Te1 counts that element's sites, in the structure's order.", "The formation energy is relative to bcc Ra, Cu's fitted energy, trigonal Te and O₂'s fitted energy.", "Our list of phases has no other structure of this formula, so none was compared.", "Nearly all the compounds of Ra from which the hull is built are copies of like elements' compounds, so a missing competing phase is likelier than usual.", "Radium has no stable isotope, so this crystal is radioactive.", "Its gap is called direct or indirect in the zone of the magnetic cell, which is twice as large as the crystal's primitive cell and folds its bands.", "In our tests on ten oxides and oxychlorides of divalent Cu, the gap in r²SCAN with a U missed measured ones by 0.4 eV on average, and was from 1.0 too narrow to 0.4 too wide.", "r²SCAN+U can choose the wrong magnetic order, or give one to a crystal that really has none."], "caution": "Some of these results are doubtful; see the notes after them.", "values": {"formation_energy_eV_per_atom": -1.604, "energy_above_hull_meV_per_atom": 0, "band_gap_eV": 2.33, "gap_is_direct": false, "least_direct_gap_eV": 2.38, "density_g_per_cm3": 6.82, "volume_Å3_per_atom": 14.53, "magnetic_order": "antiferromagnetic", "kind_of_order_is_decided_in_this_method": true, "net_moment_μB_per_formula_unit": 0.0, "formation_energy_with_spin_orbit_eV_per_atom": -1.592, "band_gap_with_spin_orbit_eV": 2.33, "dimensions_of_bonding": 3, "is_polar": true, "nearest_neighbours_Å": {"Te–O": 1.87, "Cu–O": 1.95, "Ra–O": 2.82}, "neighbours": {"Ra": "10 O at 2.82 to 3.08 Å [2 more O at 3.75 Å]", "Cu": "5 O (2 at 1.95, 2 at 1.98 and 1 at 2.30 Å) [CuO₅ square pyramid]", "Te1": "6 O at 1.90 to 1.99 Å [TeO₆ octahedron, angles 85 to 94°]", "Te2": "4 O (2 at 1.87, 1 at 2.08 and 1 at 2.14 Å)", "O1": "2 Te at 1.99 Å (134° apart)", "O2": "2 Te at 1.96 and 2.08 Å (126° apart) and 2 Ra at 3.04 Å", "O3": "2 Te at 1.92 and 2.14 Å and 1 Cu at 2.30 Å", "O4 and O5": "1 Te at 1.87 to 1.90 Å, 1 Cu at 1.95 to 1.98 Å (Te–O–Cu 124 to 127°) and 2 Ra at 2.82 to 3.08 Å"}, "shortest_distances_of_other_pairs_Å": {"Ra–Cu": 3.8}, "lowest_mixture_of_other_formulas": [{"formula": "RaTe2O6", "space_group": "Cmcm", "share_of_atoms": 0.818, "formation_energy_eV_per_atom": -1.768, "structure_is_by_analogy": true}, {"formula": "CuO", "space_group": "C2/c", "share_of_atoms": 0.182, "formation_energy_eV_per_atom": -0.813, "structure_is_from": "the Materials Project"}], "energy_above_that_mixture_meV_per_atom": -10}, "structure": {"cell": {"a": 5.519, "b": 15.944, "c": 7.265}, "sites": [["Ra", "4b", 0.25, 0.21, 0], ["Cu", "4b", 0.25, 0.1261, 0.4899], ["Te", "4b", 0.25, 0.4244, 0.7412], ["Te", "4b", 0.25, 0.4304, 0.2449], ["O", "4a", 0, 0, 0.1345], ["O", "4b", 0.25, 0.3703, 0.4995], ["O", "4b", 0.25, 0.4819, 0.9736], ["O", "8c", 0.0036, 0.3476, 0.8118], ["O", "8c", 0.0064, 0.1413, 0.6874]], "relaxed_in": "r²SCAN+U (U = 3 eV on Cu)", "before_relaxation": {"source": "a guess, made by putting other elements into another crystal's structure, with its cell estimated from like compounds, by learned potentials and a fit to DFT's volumes", "space_group": "Ama2", "cell": {"a": 5.561, "b": 15.788, "c": 7.296}, "sites": [["Ra", "4b", 0.25, 0.2075, 0], ["Cu", "4b", 0.25, 0.131, 0.4918], ["Te", "4b", 0.25, 0.424, 0.7428], ["Te", "4b", 0.25, 0.432, 0.2437], ["O", "4a", 0, 0, 0.1361], ["O", "4b", 0.25, 0.3696, 0.4992], ["O", "4b", 0.25, 0.4829, 0.9743], ["O", "8c", 0.0039, 0.345, 0.8125], ["O", "8c", 0.0051, 0.1425, 0.6885]]}}, "notes_on_the_results": {"notes": ["Through its 10 O, Ra shares edges with 4 Ra, 4 Cu and 6 Te, and corners with 2 Ra. Through its 5 O, Cu shares edges with 4 Ra, and corners with 6 Te. Through its 6 O, Te1 shares edges with 3 Ra, and corners with 3 Cu and 4 Te (Te–O–Te 126 to 134°). Through its 4 O, Te2 shares edges with 3 Ra, and corners with 3 Cu and 2 Te (Te–O–Te 126 to 129°).", "The relaxed crystal is itself among the listed phases, one built by analogy with a form of BaCuTe₂O₇.", "Occupations of the d shells' natural orbitals, out of 1 for each spin, with U = 3 eV on Cu: Cu, majority 1.00 × 2, 0.99 × 3 and minority 1.00 × 2, 0.99 × 2, 0.33.", "The electrons with a U may settle in several states, and this is the lowest that a search found in this cell."]}, "run_times": {"relaxation_and_ground_state": ["The learned potential PET-MAD, first guess at the structure, which DFT may not use (22 atoms): 10 s on 4 vCPUs (Intel Xeon).", "Our DFT code, r²SCAN+U single point, 7 runs (22 atoms): from 60 s (36 k-points, light settings) to 2.5 min (36 k-points, spin-polarised) on 4 vCPUs (Intel Xeon), summing to 14 min.", "Our DFT code, r²SCAN+U single point, 10 runs (spin-polarised): from 17 s (44 atoms, 12 k-points, light settings) to 4.5 min (44 atoms, 60 k-points) on 16 vCPUs, summing to 12 min.", "Our DFT code, r²SCAN+U search for the lowest filling of the orbitals, 2 runs (spin-polarised, light settings): 98 s (44 atoms, 6 k-points) and 3.0 min (22 atoms, 12 k-points) on 4 vCPUs (Intel Xeon).", "Our DFT code, r²SCAN+U relaxation (22 atoms, 36 k-points, spin-polarised, 11 steps): 7.5 min on 16 vCPUs (Intel Xeon).", "Our DFT code, r²SCAN+U single point with band energies, 3 runs (44 atoms, spin-polarised): from 2.0 min (12 k-points, bands at 9 k-points) to 8.0 min (60 k-points, bands at 46 k-points) on 16 vCPUs (Intel Xeon), summing to 17 min.", "Our DFT code, r²SCAN+U+SOC single point with band energies (44 atoms, 12 k-points, bands at 9 k-points): 14 min on 16 vCPUs (Intel Xeon).", "Together these used 15 vCPU-hours."]}}